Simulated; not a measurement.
{"formula": "Co3Se4", "space_group": "C2/m", "property": "magnetocrystalline anisotropy and orbital moments", "method": {"name": "r²SCAN with spin–orbit coupling, in the projected form, by second variation, summed by tetrahedra", "program": "dft", "known_error": "On 20 ferromagnetic metals in our tests, given their measured structures and orders, it had the measured easy direction for 16 and the anisotropy constant within a factor of two for 10, but another order can reverse its sign. r²SCAN has no unique form for spins that can tilt. On 60 random magnets with small cells, in the DFT code but with smearing, older PAW data and coarser k-meshes, the spin–orbit part in its multicollinear form, which we trust less, differed from the projected form's by a median of 21%, and had the other sign for 6. In the projected form, second variation came within 10% of self-consistent runs for 56 of the 58 of those that had both."}, "notes": ["The anisotropy is for 0 K, and includes the dipolar energy. We haven't tested the orbital moments against measurements.", "The remaining notes are on the crystal's structure and ground state.", "A real form can lie above another if it is made at high pressure or temperature. DFT can also misrank two forms, as r²SCAN puts rutile above anatase, and hcp Co above bcc.", "r²SCAN can give a metal moments that are too large, or that the real one lacks, and can choose the wrong order."], "caution": "The crystal's structure or ground state is in some doubt; see the notes after the results.", "structure": {"cell": {"a": 12.323, "b": 3.57, "c": 6.181, "beta": 119.66}, "sites": [["Co", "2a", 0, 0, 0], ["Co", "4i", 0.2544, 0, 0.2438], ["Se", "4i", 0.1337, 0, 0.8035], ["Se", "4i", 0.3633, 0, 0.6968]], "relaxed_in": "r²SCAN", "starting_structure": "a measured one from the Crystallography Open Database"}, "values": {"anisotropy_constant_MJ_per_m3": 0.19, "anisotropy_energy_meV_per_magnetic_atom": 0.14, "easy_axis": "[0.04 −0.18 1]", "hard_axis": "[1 0.76 0.90]", "direction_is_clear_of_the_k_point_error": true, "orbital_moments_μB": {"spins along [0.04 −0.18 1]": {"Co1": 0.082, "Co2": 0.011}, "spins along [−0.08 1 −0.01]": {"Co1": 0.087, "Co2": 0.013}}}, "ground_state": {"method": "r²SCAN", "program": "dft", "energy_above_hull_meV_per_atom": 36, "magnetic_order": "antiferromagnetic"}, "notes_on_the_results": {"notes": ["In the calculated order, spins are opposed in all of the Co1–Co1 pairs at 3.57 Å. An element's sites are numbered as they come in the structure. The real crystal's pattern can be another.", "Spin–orbit coupling is added to the collinear state by second variation. In r²SCAN the spin moments within atomic spheres are Co1 ±2.10, Co2 ±0.12, Se1 ±0.03 μB.", "The easiest direction is [0.04 −0.18 1]. Spins along [−0.08 1 −0.01] cost 0.137 meV per magnetic atom more, and along [1 0.76 0.90], the hardest, 0.212. The barrier between the first two is K = 0.186 MJ/m³, to within about 0.006 from the k-points and how they are summed. The order has less symmetry than the crystal, and this is for the domain whose spins are reversed by the shortest step along [1 −1 0] and kept by that along [110].", "In meV per magnetic atom, the energy along [−0.08 1 −0.01] less that along [0.04 −0.18 1] is made of +0.122 from spin–orbit coupling in second variation with smearing, +0.001 from removing the smearing and +0.014 from the dipolar fields between the atoms (without a sample's shape). Half the change in each element's spin–orbit energy is Co +0.098, Se +0.023. That splits what two elements cause together equally between them, and would add up to the first part if second order were exact.", "Orbital moments are means over a site's atoms, projected on orthogonalised (Löwdin) atomic orbitals, in second variation, and positive where parallel to the atom's spin.", "The dipolar part is summed over the spin density of the run without spin–orbit coupling. It leaves out each atom's field on itself, taking an atom to be all the points that lie nearest to it.", "In its projected form, r²SCAN sees the spin density only along the direction that is being tested, so a tilt of the spins away from that direction has no exchange field.", "The finest k-mesh has 1,440 points. The directions' energies are summed on it by tetrahedra, which have no smearing but converge more slowly with the k-mesh. The density, the spin and orbital moments and the elements' shares have a Gaussian smearing of 0.1 eV. The PAW data and the cutoff, of 561 eV, are the defaults of the DFT code.", "The remaining notes are on the crystal's structure and ground state.", "The crystal lies 36 meV per atom above another structure of this formula, one from the Materials Project in space group Fd-3m.", "The ground state's bands, in r²SCAN, touch or overlap only slightly, and that functional can close a real gap."]}, "run_times": {"this_property": ["r²SCAN single point (14 atoms, 180 k-points, spin-polarised): 35 s on 16 vCPUs (Intel Xeon).", "NumPy and SciPy, dipolar sum over the spin density: 4 s on 16 vCPUs (Intel Xeon).", "r²SCAN single point with force-theorem magnetic anisotropy, continued from the converged state (14 atoms, 180 k-points, 1,440-point k-mesh for the non-self-consistent bands, spin-polarised): 5.3 min on 16 vCPUs (Intel Xeon).", "Together these used 95 vCPU-minutes."]}}